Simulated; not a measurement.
{"formula": "Li2CeBr6", "space_group": "P-31c", "property": "electric field gradients and quadrupole couplings", "method": {"name": "r²SCAN+rVV10", "program": "dft", "known_error": "In our tests on 74 crystals, 83 quadrupole couplings of various elements lay typically 10% from the measured ones, and within 25% four times in five, though small ones can be far off."}, "notes": ["The gradients are for atoms at rest. Vzz is the tensor's principal value of largest size. A coupling is the size of eQVzz/h, for the isotope's tabulated quadrupole moment Q (Stone, IAEA, INDC(NDS)-0833, 2021). A site's number counts its element's sites in the structure's order.", "Spin–orbit coupling is left out, which can move the gradients at and beside Ce. In our tests it moved some heavy elements' by next to nothing, and Bi's in Bi₂Se₃ by over half.", "The remaining notes are on the crystal's structure and ground state.", "r²SCAN leaves the 4f electron of trivalent Ce at the Fermi level, which can make an insulator a metal. A partly filled 4f shell has several states in r²SCAN, and a calculation can end in one that is up to 0.1 eV per atom above the lowest.", "The gap of a halide in r²SCAN+rVV10 is typically 25 to 35% too narrow, by our tests."], "caution": "The crystal's structure or ground state is in some doubt; see the notes after the results.", "values": {"sites": {"Li1": {"Vzz_1e21_V_per_m2": 0.0}, "Li2": {"Vzz_1e21_V_per_m2": 0.0}, "Ce": {"Vzz_1e21_V_per_m2": 3.48, "asymmetry": 0.0}, "Br": {"Vzz_1e21_V_per_m2": 5.35, "asymmetry": 0.23, "Vzz_axis": "towards a neighbouring Ce", "isotope": "79Br", "quadrupole_coupling_size_MHz": 39.9, "highest_NQR_line_MHz": 20.1}}}, "structure": {"cell": {"a": 6.841, "c": 12.547}, "sites": [["Li", "2a", 0, 0, 0.25], ["Li", "2c", "1/3", "2/3", 0.25], ["Ce", "2d", "2/3", "1/3", 0.25], ["Br", "12i", 0.005, 0.3332, 0.1267]], "relaxed_in": "r²SCAN+rVV10", "starting_structure": "a guess, made by putting other elements into another crystal's structure, and relaxing or resizing it with learned potentials"}, "ground_state": {"method": "r²SCAN+rVV10", "program": "dft", "energy_above_hull_meV_per_atom": 0, "magnetic_order": "none"}, "notes_on_the_results": {"notes": ["By Löwdin's projections, Br's p orbital along the axis of Vzz holds 1.72 electrons, and the two across it 1.84 each on average. These counts move charge from anions to cations, so they compare only between sites with like neighbours, and to about 0.03 electron. In our tests an imbalance of under 0.2 electron followed the gradient poorly.", "At Li1 and Li2, Vzz is under 0.005 in size, and is counted as zero.", "The remaining notes are on the crystal's structure and ground state.", "Its Ce comes out tetravalent, with no moment, which is doubtful in a compound without N, O, F or Cl: in our tests Ce was trivalent in all 30 such compounds that had a gap and a measured structure, though most of their formulas ask for that. So the real crystal, if it exists, may have moments on Ce, and then a narrower gap or none, whatever the method's usual error."]}, "run_times": {"this_property": ["r²SCAN+rVV10 single point with electric field gradients (18 atoms, 75 k-points): 2.1 min on 4 vCPUs (Intel Xeon).", "r²SCAN+rVV10 single point (18 atoms, 75 k-points): 2.5 min on 4 vCPUs (Intel Xeon).", "Together these used 19 vCPU-minutes."]}}